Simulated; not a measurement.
{"formula": "YRu4P12", "space_group": "Im-3", "property": "core-level shift in X-ray photoemission", "of": {"line": "Y 3d", "reference": "yttrium, in space group 194"}, "method": {"name": "r²SCAN without spin–orbit coupling, with a core electron lifted to the Fermi level on one atom in a supercell of 34 atoms, and the valence electrons relaxed (ΔSCF). Our own script subtracts the reference crystal's result", "program": "VASP 6.6.1", "known_error": "In our tests on 43 lines of metals it missed the measured shifts by 0.3 eV on average, and Pd's and Pt's in intermetallics were about 0.6 too high."}, "notes": ["A positive shift is a higher binding energy than the reference's. The initial-state part is from the level's depth in the ground state, and the screening part is positive where the hole is screened less well than in the reference. Satellites, vibrations and surfaces are left out.", "The level's depth is from the crystal's own cell, and the screening part from two runs of the supercell with the same settings, with the hole and without. There the hole's atom is a species of its own, and the others may have softer PAW files.", "The reference was calculated at its measured structure."], "structure": {"cell": {"a": 8.051}, "sites": [["Y", "2a", 0, 0, 0], ["Ru", "8c", 0.25, 0.25, 0.25], ["P", "24g", 0, 0.1426, 0.357]], "relaxed_in": "r²SCAN", "starting_structure": "a calculated one from the Materials Cloud three-dimensional crystals database, as copied in the data set Massive Atomic Diversity"}, "values": {"binding_energy_from_the_fermi_level_eV": 157.24, "binding_energy_shift_eV": 1.44, "initial_state_part_eV": 0.99, "screening_part_eV": 0.45, "counted_from": "the Fermi level", "reference_counted_from": "the Fermi level"}, "ground_state": {"method": "r²SCAN", "program": "our DFT code", "energy_above_hull_meV_per_atom": 50, "magnetic_order": "none"}, "run_times": {"this_property": ["VASP, r²SCAN ground state with its core levels, 2 runs: 54 s (2 atoms, 3,888 k-points) and 2.3 min (17 atoms, 7×7×7 k-mesh) on 16 vCPUs.", "VASP, r²SCAN ΔSCF core-level binding energy from a ground state and a core-hole run, 2 runs: 3.9 min (34 atoms, 54 k-points) and 9.4 min (36 atoms, 3×3×3 k-mesh) on 16 vCPUs (AMD EPYC).", "Together these used 4.4 vCPU-hours.", "Its runs, timed or not, include those on its reference."]}}